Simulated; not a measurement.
{"formula": "Cs2NaTlAs2", "space_group": "Ibam", "property": "effective masses", "method": {"name": "r²SCAN+rVV10 without spin–orbit coupling or phonons, as the bare bands' conductivity masses, averaged over each edge's carriers at 300 K", "program": "The DFT code and BoltzTraP2 26.3.1", "known_error": "In our tests against HSE06 with spin–orbit coupling, r²SCAN's mean masses were 8% off for the electrons of 12 semiconductors and 13% off for the holes of nine, which were mostly too light."}, "notes": ["A carrier's mass is the harmonic mean over directions.", "The distance to the next band is the least at one k-point, among the states within 0.1 eV of the edge.", "Spin–orbit coupling on its heavy atoms can change the masses markedly.", "Coordinates of k are in the reciprocal axes of the conventional cell.", "The remaining notes are on the crystal's structure and ground state.", "Without spin–orbit coupling, a narrow gap in r²SCAN+rVV10 of a compound of Sb, Te, Hg or Tl can be too wide as well as too narrow."], "values": {"electron_mass_mₑ": 0.7, "electron_masses_by_direction_mₑ": {"along c": 0.33, "along a": 0.99, "along b": 4.2}, "electron_density_of_states_mass_mₑ": 2.6, "effective_density_of_conduction_states_at_300_K_per_cm3": 1.1e+20, "conduction_bottom_at": "Γ", "distance_to_the_next_conduction_band_eV": 0.0, "hole_mass_mₑ": 0.77, "hole_masses_by_direction_mₑ": {"along a": 0.39, "along c": 1.0, "along b": 2.7}, "hole_density_of_states_mass_mₑ": 0.96, "effective_density_of_valence_states_at_300_K_per_cm3": 2.3e+19, "valence_top_at": "zone-boundary point k = (0, 1, 0)", "distance_to_the_next_valence_band_eV": 0.11}, "structure": {"cell": {"a": 6.972, "b": 16.516, "c": 6.986}, "sites": [["Cs", "8j", 0.2372, 0.1743, 0], ["Na", "4a", 0, 0, 0.25], ["Tl", "4b", 0.5, 0, 0.25], ["As", "8j", 0.2233, 0.4066, 0]], "relaxed_in": "r²SCAN+rVV10", "starting_structure": "a calculated one from the Open Quantum Materials Database"}, "ground_state": {"method": "r²SCAN+rVV10", "program": "dft", "energy_above_hull_meV_per_atom": 0, "magnetic_order": "none"}, "notes_on_the_results": {"notes": ["Two bands meet at the conduction bottom, to within 5 meV."]}, "run_times": {"this_property": ["r²SCAN+rVV10 single point with band energies, 6 runs (12 atoms, 64 k-points): from 16 s (bands at 32 k-points) to 49 s (bands at 320 k-points) on 16 vCPUs (Intel Xeon), summing to 3.3 min.", "BoltzTraP2, band interpolation and Boltzmann transport (12 atoms, 5 bands, 709 irreducible k-points): 18 s on 4 vCPUs (AMD EPYC).", "Together these used 55 vCPU-minutes."]}}